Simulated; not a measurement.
{"step": "Al(CH3CH(CH2)CH3)2(iPr-amd)* → Al(CH3CH(CH2)CH3)2* + iPr-amd*", "abbreviations": {"CH3CH(CH2)CH3": "isobutyl, C4H9", "iPr-amd": "N,N'-diisopropylacetamidinate, C8H17N2"}, "face": "θ-CuAl₂(001)", "about": "Part of a network of reactions for the thermal atomic layer deposition of CuAl2 on itself. The slab was cut from the crystal at rev-vdW-DF2's lattice (a = 6.044, c = 4.870 Å), and is 7.1 Å thick, with its lowest 55% of atoms held and Al outermost. In rev-vdW-DF2 it had the lowest surface energy of 29 endings of 9 low-index faces that aren't polar, each in its smallest cell, at chemical potentials midway between those of the film's equilibria with its two neighbouring solids. In rev-vdW-DF2's tests of this slab with Cl, CO and an adatom, a finer k-mesh than the energies' moved an energy of adsorption by up to 0.07 eV (5.8%), a wider cell (where the site was the same) by 0.02 eV (1.8%), and more held layers by 0.10 eV (8.0%), where the percentages are of those energies' mean size. The film is taken to be this form of the crystal, though it may grow in another, or be amorphous.", "method": "Plane-wave PAW DFT in our DFT code. rev-vdW-DF2 made the structures and vibrations, from starts that learned potentials proposed, and r²SCAN+rVV10, optB88-vdW and RPBE are single points on those structures. optB88-vdW is close kin to rev-vdW-DF2, so their agreement shows little, and RPBE has no dispersion, so it binds large fragments too weakly. A star marks what is adsorbed. Each fragment is alone in its cell on a clean face, where a film that grows is crowded and rough. Energies are electronic, with no zero-point energy unless they say so. The slab is Al80Cu30, with its lowest 60 atoms held, in a cell of 1.83 nm² by 27.5 Å, with a dipole correction. Its k-mesh is 2×2 shifted for structures and 3×3 for energies, which are extrapolated from a Gaussian smearing of 0.2 eV. Each energy had a search for lower electronic states. rev-vdW-DF2's also tested for a magnet, and the other methods have spin only where it found one. Wavenumbers are with the slab held still, so by the reduced mass the stretch of a bond to one of its atoms is too low, by up to about half where that atom is much the lighter. Reactants and products are each at their lowest found, and apart, from runs that aren't among those timed here. Free molecules and solids were relaxed in rev-vdW-DF2 too, in cells and meshes of their own, and each method has one cutoff for them and the slab. Atoms count as bonded within 1.22 times the sum of their covalent radii plus 0.1 Å, and hollows of different stacking aren't told apart.", "search": "The learned potential PET-MAD began 32 scans, and refined the lowest, which it also tried at 24 other places. Another learned potential climbed from 32 copies of the lowest tops. DFT tried 3 of the lowest paths, and a lower one may exist. Moves between sites and conformers are taken to be faster than the step. One calculator jumped between all these structures, which is the likely cause of any warning on its trajectory's energy.", "known_errors": ["Against 15 barriers of small molecules on Ru, Rh, Ir and NiAl, derived from measurements (three are those of functionals that match molecular beams, one of them RPBE), the mean absolute error was 0.41 eV (46% of the mean size) in rev-vdW-DF2, 0.50 (55%) in r²SCAN+rVV10, 0.35 (39%) in optB88-vdW and 0.16 (18%) in RPBE. On average rev-vdW-DF2 put the 7 from the gas 0.56 eV (77%) too low, the 5 splittings on the surface 0.29 eV (31%) too low and the 3 recombinations 0.28 eV (22%) too high. In rev-vdW-DF2, 29 differences between them of over 0.2 eV (0.87 on average) were 58% off, and 86% had the right sign. So rev-vdW-DF2 missed our pass mark (0.2 eV and 25%, with differences under 50% off and 85% right in sign). RPBE met it. Trends between faces are barely tested. No measured case had a halogen, a precursor or a large ligand, or was on Mo or a silicide.", "In all 26 whole reactions that were checked against tabulated enthalpies (of metal halides, carbonyls and RuO₄), all four methods put the way from the gaseous precursor to the film too far uphill, by a mean 1.6 to 1.9 eV a molecule (47% to 57% of the mean size). Their spread doesn't show this error, and how it's shared among the steps is unknown.", "A random 162 steps were searched again on PET-MAD alone, about three times as hard and from another seed. In rev-vdW-DF2 its top was over 0.1 eV lower (about 14% of a typical barrier) in 24, and that much higher in 11. Only 10 of the lower ones were converged saddles that lead to the products, and those were at most 0.5 eV lower.", "As a test of the program alone, VASP made r²SCAN+rVV10 single points on the same structures for 1099 steps of smaller fragments without spin. Its barriers differed from our DFT code's by a mean 0.004 eV (0.6% of their mean size), and by at most 0.03."], "outcome": "The top is a saddle that was converged on DFT's forces, with a negative curvature along its mode. DFT relaxations from its two sides gave the structures before and after it. Those could stop at 0.05 eV/Å, so either may be a shelf and no true minimum.", "top_above_the_reactants_eV": {"rev-vdW-DF2": 0.38, "r²SCAN+rVV10": 0.48, "optB88-vdW": 0.35, "RPBE": 1.07, "range": "0.72 eV, 126% of their mean size (0.13 eV without RPBE)"}, "top_above_the_free_molecule_eV": {"rev-vdW-DF2": -0.74, "r²SCAN+rVV10": -0.62, "optB88-vdW": -0.98, "RPBE": 1.54, "range": "2.52 eV, 260% of their mean size (0.36 eV without RPBE)", "signs": "differ, but only by RPBE's"}, "reaction_energy_eV": {"rev-vdW-DF2": -0.32, "r²SCAN+rVV10": -0.25, "optB88-vdW": -0.3, "RPBE": -0.14, "range": "0.18 eV, 71% of their mean size (0.07 eV without RPBE)", "signs": "agree"}, "rates": {"about": "By transition-state theory, at kT/h over the highest in free energy of the top and the two sides, with no tunnelling, diffusion or count of equivalent paths. Where two fragments meet, a constant is per site, and is to be multiplied by both coverages. The adsorbate's atoms vibrate harmonically on a rigid slab, with imaginary modes and those under 50 cm⁻¹ raised to that, which understates the entropy of what is loosely bound.", "°C": [200, 300, 400], "forward": {"rev-vdW-DF2_zero_point_change_to_the_top_eV": 0.02, "rev-vdW-DF2_prefactor_over_the_top_at_300_°C_per_s": "6.7e+10", "log10_rate_constant_per_s": {"rev-vdW-DF2": [6.6, 7.4, 7.9], "r²SCAN+rVV10": [5.6, 6.5, 7.1], "optB88-vdW": [6.9, 7.6, 8.1], "RPBE": [-0.8, 1.2, 2.6], "range": [7.7, 6.4, 5.5], "range_without_RPBE": [1.3, 1.1, 1.0]}}, "backward": {"rev-vdW-DF2_zero_point_change_to_the_top_eV": 0.01, "rev-vdW-DF2_prefactor_over_the_top_at_300_°C_per_s": "5.9e+10", "log10_rate_constant_per_s": {"rev-vdW-DF2": [3.2, 4.5, 5.4], "r²SCAN+rVV10": [2.9, 4.3, 5.2], "optB88-vdW": [3.8, 5.0, 5.8], "RPBE": [-2.3, 0.0, 1.6], "range": [6.1, 5.0, 4.2], "range_without_RPBE": [0.9, 0.7, 0.6]}}, "from_the_gas": {"about": "Of an ideal gas that is trapped at every collision, and then either leaves or takes this step, on 15 sites a nm².", "collisions_per_site_and_s_at_10_Pa": [4800.0, 4400.0, 4000.0], "log10_chance_per_collision": {"rev-vdW-DF2": [-0.9, -2.1, -3.0], "r²SCAN+rVV10": [-2.2, -3.2, -3.9], "optB88-vdW": [0.0, -0.3, -1.2], "RPBE": [-25.2, -22.2, -20.1], "range": [25.2, 21.9, 18.9], "range_without_RPBE": [2.2, 2.9, 2.7]}}}, "in_rev-vdW-DF2": {"apart": {"Al(CH3CH(CH2)CH3)2(iPr-amd)*": "no bond to the slab", "Al(CH3CH(CH2)CH3)2*": "Al to 2 Al", "iPr-amd*": "N to 1 Al (×2)"}, "along_the_path": {"before": {"eV_against_the_top_on_the_structures_mesh": 0.0, "parting_Al1–N44_Å": 2.3, "bonded": "Al to 2 Al; N to 1 Al (×2)"}, "top": {"eV_against_the_top_on_the_structures_mesh": 0.0, "parting_Al1–N44_Å": 2.56, "bonded": "Al to 1 Al; N to 1 Al (×2)"}, "after": {"eV_against_the_top_on_the_structures_mesh": -0.56, "parting_Al1–N44_Å": 4.94, "bonded": "Al to 2 Al; N to 1 Al (×2)"}}, "at_the_top": {"bonds_to_the_slab_Å": {"Al1–Al(s)": [2.63], "N33–Al(s)": [2.04], "N44–Al(s)": [2.02]}, "own_bonds_Å": {"Al1–C2": 2.03, "C2–C5": 1.54, "C5–C7": 1.53, "C5–C11": 1.53, "Al1–C15": 2.02, "C15–C18": 1.54, "C18–C20": 1.53, "C18–C24": 1.53, "C28–C32": 1.52, "C32–N33": 1.33, "N33–C34": 1.5, "C34–C36": 1.53, "C34–C40": 1.53, "C32–N44": 1.38, "N44–C45": 1.52, "C45–C47": 1.52, "C45–C51": 1.53}, "bader_charge_e": "not given, as its basins were doubtful", "work_function_eV": {"clean": 4.06, "with_it": 3.41}, "largest_move_of_a_slab_atom_Å": 0.71, "wavenumbers_cm-1": "48i 37 37 45 53 60 65 76 85 85 93 96 103 122 133 138 151 156 163 187 191 215 218 223 232 238 251 257 258 268 273 291 294 305 331 333 341 370 380 388 401 408 412 440 456 496 524 567 582 609 627 633 668 762 799 801 809 863 888 891 892 901 902 924 926 927 930 935 937 967 983 990 1005 1012 1037 1043 1090 1109 1114 1129 1135 1142 1145 1148 1155 1163 1184 1187 1262 1287 1289 1293 1295 1302 1308 1332 1334 1339 1343 1350 1355 1355 1356 1360 1370 1372 1388 1392 1415 1419 1422 1423 1423 1426 1428 1431 1431 1435 1438 1443 1443 1444 1446 1448 1450 1452 1470 2786 2808 2839 2879 2894 2898 2902 2912 2913 2915 2921 2925 2943 2949 2952 2959 2969 2973 2974 2975 2976 2979 2984 2984 2985 2986 2991 2998 3005 3009 3009 3014 3014 3046 3112", "structure_Å": "Al1 0.00 0.00 2.70; C2 -1.62 -1.16 3.08; H3 -2.48 -0.55 3.40; H4 -1.98 -1.64 2.14; C5 -1.41 -2.30 4.10; H6 -1.09 -1.85 5.06; C7 -0.33 -3.27 3.64; H8 0.64 -2.77 3.46; H9 -0.16 -4.07 4.38; H10 -0.62 -3.76 2.69; C11 -2.72 -3.05 4.36; H12 -3.51 -2.37 4.72; H13 -2.59 -3.85 5.11; H14 -3.09 -3.52 3.43; C15 1.23 -0.05 4.31; H16 0.73 -0.79 4.96; H17 1.27 0.87 4.90; C18 2.66 -0.54 4.02; H19 2.63 -1.29 3.20; C20 3.28 -1.23 5.23; H21 4.30 -1.60 5.01; H22 2.68 -2.09 5.56; H23 3.35 -0.53 6.08; C24 3.56 0.60 3.54; H25 3.67 1.37 4.33; H26 3.15 1.09 2.64; H27 4.57 0.24 3.28; C28 -2.12 2.04 4.62; H29 -2.23 1.02 5.01; H30 -1.14 2.39 4.93; H31 -2.89 2.67 5.10; C32 -2.24 2.02 3.11; N33 -3.37 1.66 2.53; C34 -4.51 1.34 3.44; H35 -4.10 1.02 4.41; C36 -5.37 0.17 2.97; H37 -4.76 -0.69 2.67; H38 -6.01 0.46 2.12; H39 -6.04 -0.14 3.79; C40 -5.36 2.60 3.68; H41 -5.83 2.93 2.74; H42 -4.76 3.43 4.07; H43 -6.17 2.38 4.40; N44 -1.08 2.30 2.41; C45 -0.30 3.51 2.90; H46 0.13 3.89 1.95; C47 0.91 3.30 3.79; H48 1.58 2.54 3.36; H49 0.68 3.02 4.82; H50 1.47 4.25 3.82; C51 -1.20 4.65 3.37; H52 -0.64 5.60 3.30; H53 -2.10 4.75 2.74; H54 -1.53 4.55 4.42; Al(s) 1.12 -0.10 0.32; Al(s) -3.76 1.62 0.52; Al(s) -0.92 2.09 0.41"}}, "notes": ["Whatever has over nine atoms other than H is in a wider cell than the rest. Each energy is taken against its own cell's clean slab.", "In RPBE the reactant lies above the free molecule at this structure, so that method's rates here mean little.", "No barrier was sought between the gas and its adsorbed state."], "run_times": ["a search for a fragment's poses with the learned potential PET-MAD (164 atoms): 1,855 s on 16 vCPUs (Intel Xeon).", "a search for a step's saddles with the learned potential PET-MAD (164 atoms): 2,964 s on 16 vCPUs (Intel Xeon).", "rev-vdW-DF2 search for a saddle and its ends in our DFT code, with the learned potential PET-MAD choosing the steps, 2 runs (164 atoms): 823 to 1,186 s each on 16 vCPUs (AMD EPYC, Intel Xeon).", "rev-vdW-DF2 relaxation of a slab in our DFT code (110 atoms): 31 s on 16 vCPUs (AMD EPYC).", "rev-vdW-DF2 single point on a slab in our DFT code, with a search for lower electronic states, 3 runs (110 to 164 atoms): 26 to 293 s each on 16 vCPUs (AMD EPYC).", "r²SCAN+rVV10 single point on a slab in our DFT code, with a search for lower electronic states, 2 runs (110 to 164 atoms): 165 to 239 s each on 16 vCPUs (AMD EPYC).", "optB88-vdW single point on a slab in our DFT code, with a search for lower electronic states, 2 runs (110 to 164 atoms): 61 to 106 s each on 16 vCPUs (AMD EPYC).", "RPBE single point on a slab in our DFT code, with a search for lower electronic states, 2 runs (110 to 164 atoms): 47 to 109 s each on 16 vCPUs (AMD EPYC).", "searches for saddles and their ends with a learned potential, and not DFT (164 atoms): 32 s on one shared H100.", "rev-vdW-DF2 force constants of an adsorbate by finite differences in our DFT code, 9 runs (164 atoms): 960 to 5,807 s each on 16 vCPUs (AMD EPYC, Intel Xeon)."]}